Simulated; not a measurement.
{"formula": "Cu2ScInO4", "space_group": "P-3m1", "property": "point defect", "of": {"defect": "Mg on In's site"}, "method": {"name": "r²SCAN supercell at one k-point, searched from several starting structures in PBEsol, relaxed in VASP, given its energies by single points in our DFT code, corrected for its size, and set against HSE06's band edges", "program": "VASP 6.6.1 for the supercells' structures, with our DFT code for their energies, our DFT code for the band edges and the permittivity, and pydefect 0.10.1 for the correction", "known_error": "Twenty-four acceptors' levels were 0.26 eV from measured ones on average, and mostly too deep; formation energies were 0.5 eV off for Schottky and Frenkel pairs, nearly all in halides, and a like calculation of neutral oxygen vacancies was 0.8 eV off. All those tests but the oxygen vacancies' had VASP's energies for the supercells, and not our DFT code's. The cells weren't relaxed again in our DFT code, which would usually change the energies only slightly."}, "notes": ["Charges from +1 to −1 were calculated, in a supercell of 72 atoms whose images lie 9.8 Å apart. There, at one mean-value k-point, away from Γ, VASP relaxed eight defect structures with PBEsol, and then, with r²SCAN, the best at each charge that the defect held. A relaxation stops, often at its first step in the second functional, once it is predicted to gain under 4 meV more in the first or 8 meV in the second, and that gain is counted. One that runs out of steps may have up to 50 meV left. The size correction (after Kumagai and Oba) uses a static permittivity of 7.3 to 12.2 by axis.", "Only the nearest neighbours are listed, so longer bonds may be left out.", "The remaining notes are on the crystal's structure and ground state.", "r²SCAN binds monovalent Cu in oxides too weakly against divalent Cu and the metal, by about 0.1 eV for each Cu atom in our test against measurement. So it makes Cu₂O unstable against CuO and Cu, though the real one is stable.", "r²SCAN puts Cu's and Ag's filled d levels too high, so such a compound's gap is typically 0.8 to 1.5 eV too narrow, and can close."], "caution": "Some of these results are doubtful; see the notes after them.", "structure": {"cell": {"a": 3.26, "c": 11.46}, "sites": [["Cu", "2d", "1/3", "2/3", 0.2455], ["Sc", "1a", 0, 0, 0], ["In", "1b", 0, 0, 0.5], ["O", "2d", "1/3", "2/3", 0.0871], ["O", "2d", "1/3", "2/3", 0.4056]], "relaxed_in": "r²SCAN", "starting_structure": "a calculated one from the Open Quantum Materials Database"}, "values": {"host_band_gap_eV": 2.11, "stable_charges": [0, -1], "further_charges_may_be_stable": true, "transition_levels": [{"charges": "0/-1", "above_valence_band_eV": null, "below_conduction_band_eV": null}], "formation_energy_with_fermi_level_at_valence_band_top_eV": {"0": null, "-1": 1.11}, "formation_energy_with_fermi_level_in_mid_gap_eV": 0.06, "growth_for_these_energies": {"favours_the_defect": "most", "chemical_potentials_from_elements_at_0_K_eV": {"Mg": -4.4, "In": -2.31}, "in_equilibrium_with": ["the phases into which the crystal would decompose, in its place", "elemental Cu", "solid CuO from the Materials Project", "solid In₂O₃ from the Materials Project", "solid MgO from the Materials Project"]}}, "ground_state": {"method": "r²SCAN", "program": "our DFT code", "energy_above_hull_meV_per_atom": 19, "magnetic_order": "none"}, "notes_on_the_results": {"notes": ["Aligned by the mean electrostatic potential, HSE06's valence-band top lies 0.74 eV below r²SCAN's, and its conduction-band bottom 0.28 eV above r²SCAN's, whose gap is 1.09 eV with the supercell's settings. Unless it is said below, a deep level stays put while those edges move, so its depth changes by that edge's shift.", "The formation energies and levels are from single points in our DFT code with r²SCAN, at the same k-point, on the structures that VASP relaxed: the perfect cell's and the defect's at a charge of −1. The elements' energies are our DFT code's too, as the chemical potentials are. The structures, the spins, the orbitals that decide which states count and the band masses are VASP's. So are r²SCAN's own gap and band edges above.", "The level (0/−1) isn't settled: at a charge of 0, no state was found that holds its hole, but with a calculated band mass of 3 free-electron masses that would be bound too tightly for a hydrogen-like model. It isn't known whether the defect can turn positive.", "At a charge of −1, it has 6 O at 2.11 Å, where In had 6 O at 2.17 Å.", "These energies put the crystal 19 meV per atom above its competing phases of other formulas, which is within the functional's error, so it is taken as level with them, which narrows the chemical potentials' range or fixes them.", "These further numbers aren't settled. With a calculated band mass of 3 free-electron masses, a hydrogen-like model would bind the hole at a charge of 0 by roughly 0.39 eV, though it doesn't hold for so tight an orbit.", "These numbers aren't settled, and are only for information. With the Fermi level at the valence-band top, the formation energy came out at 0.88 eV or less at a charge of 0. A bound isn't a run's energy, but that of the next charge with a weakly bound carrier added.", "O₂ is taken as no richer than at 1000 K and 1 bar, and all else is at 0 K. With the Fermi level less than 1.00 eV below the conduction-band bottom its energy is below zero, so it would form until it had pushed the Fermi level back."]}, "run_times": {"this_property": ["Our DFT code, r²SCAN single point (8 atoms, 98 k-points): 5 s on 4 vCPUs (Intel Xeon).", "Our DFT code, HSE06 single point with band energies (8 atoms, 192 k-points, bands at 4 k-points): 53 s on 16 vCPUs (Intel Xeon).", "Our DFT code, r²SCAN single point with band energies (8 atoms, 225 k-points, bands at 4 k-points): 4 s on 4 vCPUs (Intel Xeon).", "Our DFT code, r²SCAN DFPT Γ-point phonons, permittivity and Born charges with their ground state (8 atoms, 192 k-points, further k-points of its own for the field's response): 23 s on 16 vCPUs (AMD EPYC).", "pydefect, finite-size charge corrections, 8 runs: 2 s each on 4 vCPUs (Intel Xeon), summing to 16 s.", "Our DFT code, r²SCAN single point, 2 runs (72 atoms, 1 k-point): 12 s and 25 s (charged cell) on 4 vCPUs (Intel Xeon).", "Its runs, timed or not, include those on the perfect crystal, and any on an element, but not those behind its hull of competing phases."]}}